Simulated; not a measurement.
{"formula": "InBr3", "space_group": "R-3", "property": "spin–orbit splittings at the band edges", "method": {"name": "r²SCAN with spin–orbit coupling", "program": "dft", "known_error": "In our tests on 11 semiconductors with no atom heavier than tellurium, r²SCAN's split-off energies were typically 5% under the measured ones (in Carrier and Wei, arXiv:cond-mat/0403409), while its gaps are usually too narrow, and its spin splittings have had only one test against measurement (Sakano et al., arXiv:1205.3005)."}, "notes": ["The bands, and so the gap, were made self-consistent with spin–orbit coupling, with no atom moved.", "The crystal has an inversion, which with time reversal keeps every level twofold, so no band's spins are split.", "Coordinates of k are in the reciprocal axes of the conventional cell.", "The remaining notes are on the crystal's structure and ground state.", "The gap of a halide in r²SCAN+rVV10 is typically 25 to 35% too narrow, by our tests."], "structure": {"cell": {"a": 6.721, "c": 18.9}, "sites": [["In", "6c", 0, 0, 0.1662], ["Br", "18f", 0.0011, 0.3467, 0.418]], "relaxed_in": "r²SCAN+rVV10", "starting_structure": "a calculated one from the Open Quantum Materials Database"}, "values": {"r²SCAN_gap_without_the_coupling_eV": 3.21, "r²SCAN_gap_with_the_coupling_eV": 3.1, "valence_top_at": "near k = (0.26, −0.12, 0.12)", "conduction_bottom_at": "Γ", "valence_spin_splitting_meV": 0, "valence_spin_splitting_coefficient_α_eV_Å": 0, "conduction_spin_splitting_meV": 0, "conduction_spin_splitting_coefficient_α_eV_Å": 0}, "ground_state": {"method": "r²SCAN+rVV10", "program": "dft", "energy_above_hull_meV_per_atom": 0, "magnetic_order": "none"}, "notes_on_the_results": {"notes": ["Without the coupling, neither edge is a threefold level that lies clear of the other bands, so no split-off energy is given."]}, "run_times": {"this_property": ["r²SCAN single point, 2 runs (8 atoms): 6 s (50 k-points) and 9 s (196 k-points) on 4 vCPUs (Intel Xeon).", "r²SCAN single point with band energies, 3 runs (8 atoms, 50 k-points): from 6 s (bands at 18 k-points) to 8 s (bands at 41 k-points) on 4 vCPUs (Intel Xeon), summing to 20 s.", "r²SCAN+SOC single point with band energies (8 atoms, 50 k-points, with a search for the band edges over many further k-points): 7 s on 16 vCPUs (Intel Xeon).", "Together these used 4.2 vCPU-minutes."]}}